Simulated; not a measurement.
{"formula": "BiMgTaO5", "space_group": "P2_1/c", "property": "electric field gradients and quadrupole couplings", "method": {"name": "r²SCAN", "program": "dft", "known_error": "In our tests on 74 crystals, 83 quadrupole couplings of various elements lay typically 10% from the measured ones, and within 25% four times in five, though small ones can be far off."}, "notes": ["The gradients are for atoms at rest. Vzz is the tensor's principal value of largest size. A coupling is the size of eQVzz/h, for the isotope's tabulated quadrupole moment Q (Stone, IAEA, INDC(NDS)-0833, 2021, and for Bi arXiv:2503.19488). A site's number counts its element's sites in the structure's order. The gradients are calculated with harder PAW data than usual, which can change the gradients at elements other than Bi by about a tenth.", "Spin–orbit coupling is left out, which can move the gradients at and beside Bi and Ta. In our tests it moved some heavy elements' by next to nothing, and Bi's in Bi₂Se₃ by over half.", "The remaining notes are on the crystal's structure and ground state.", "With spin–orbit coupling a gap in r²SCAN is usually too narrow, so it needn't be nearer the real one than the gap without."], "caution": "Some of these results are doubtful; see the notes after them.", "structure": {"cell": {"a": 5.346, "b": 11.877, "c": 8.242, "beta": 112.66}, "sites": [["Bi", "4e", 0.0598, 0.0937, 0.1671], ["Mg", "4e", 0.4507, 0.0783, 0.8301], ["Ta", "4e", 0.1843, 0.6427, 0.9691], ["O", "4e", 0.1704, 0.1762, 0.6514], ["O", "4e", 0.2208, 0.5632, 0.173], ["O", "4e", 0.2396, 0.0244, 0.9845], ["O", "4e", 0.3041, 0.5601, 0.8182], ["O", "4e", 0.3257, 0.7127, 0.5194]], "relaxed_in": "r²SCAN", "starting_structure": "a calculated one from the Materials Project"}, "values": {"sites": {"Bi": {"Vzz_1e21_V_per_m2": -61.1, "asymmetry": 0.46, "Vzz_axis": "at 16° to its shortest bond (to O)", "isotope": "209Bi", "quadrupole_coupling_size_MHz": 623, "highest_NQR_line_MHz": 102}, "Mg": {"Vzz_1e21_V_per_m2": -0.91, "asymmetry": 0.87, "isotope": "25Mg", "quadrupole_coupling_size_MHz": 4.36, "highest_NQR_line_MHz": 1.18}, "Ta": {"Vzz_1e21_V_per_m2": 19.5, "asymmetry": 0.19, "isotope": "181Ta", "quadrupole_coupling_size_MHz": 1491, "highest_NQR_line_MHz": 318}, "O1": {"Vzz_1e21_V_per_m2": 0.59, "asymmetry": 0.26, "isotope": "17O", "quadrupole_coupling_size_MHz": 0.366, "highest_NQR_line_MHz": 0.108}, "O2": {"Vzz_1e21_V_per_m2": 1.93, "asymmetry": 0.83, "isotope": "17O", "quadrupole_coupling_size_MHz": 1.19, "highest_NQR_line_MHz": 0.325}, "O3": {"Vzz_1e21_V_per_m2": 5.22, "asymmetry": 0.76, "isotope": "17O", "quadrupole_coupling_size_MHz": 3.23, "highest_NQR_line_MHz": 0.889}, "O4": {"Vzz_1e21_V_per_m2": 3.44, "asymmetry": 0.69, "isotope": "17O", "quadrupole_coupling_size_MHz": 2.13, "highest_NQR_line_MHz": 0.592}, "O5": {"Vzz_1e21_V_per_m2": 2.19, "asymmetry": 0.64, "isotope": "17O", "quadrupole_coupling_size_MHz": 1.36, "highest_NQR_line_MHz": 0.381}}}, "ground_state": {"method": "r²SCAN", "program": "dft", "energy_above_hull_meV_per_atom": 90, "magnetic_order": "none"}, "notes_on_the_results": {"notes": ["By Löwdin's projections, Bi's p orbital along the axis of Vzz holds 0.66 electrons, and the two across it 0.50 each on average. These counts move charge from anions to cations, so they compare only between sites with like neighbours, and to about 0.03 electron. In our tests an imbalance of under 0.2 electron followed the gradient poorly.", "Where the asymmetry is near 1, Vzz's sign and axis say little.", "The remaining notes are on the crystal's structure and ground state.", "Another structure of this formula, one from the Materials Project in space group Pbca, lies 50 meV per atom below the crystal.", "The ground state's band edges weren't searched for again with spin–orbit coupling, so its gap with that may be too wide.", "Without spin–orbit coupling, a wide gap in r²SCAN of an oxide of Bi is typically within about 10% of the measured edge of absorption."]}, "run_times": {"this_property": ["r²SCAN single point with electric field gradients (32 atoms, 84 k-points, 800 eV cutoff): 2.0 min on 16 vCPUs (Intel Xeon).", "r²SCAN single point (32 atoms, 84 k-points): 35 s on 16 vCPUs (Intel Xeon).", "Together these used 41 vCPU-minutes."]}}